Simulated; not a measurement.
{"defect": "a dangling bond on Ge, backed by two Ge and one O", "passivant": "B in place of the Ge", "place": "0.3 Å into the Ge from interface 2, the lower (001) face of Ge under HfO₂", "stack": "HfO₂ on Ge(001)", "series": ["one dangling bond's passivants (at H105, a dangling bond on Ge, backed by two Ge and one O) in a stack of HfO₂ on Ge(001), by the passivant", "B in place of the Ge on the dangling bonds in a stack of HfO₂ on Ge(001)"], "model": "The clean cell has 215 atoms and is 11.4 × 11.4 Å in the plane. It repeats 15 Å of Ge and 13 Å of amorphous HfO₂, with no vacuum. The cell is a periodic stack of 15 Å of Ge(001), at its own r²SCAN lattice in the plane, and 13 Å of amorphous HfO₂, of about 10.0 g/cm³. The channel's two faces have 24 Ge–O and 4 Ge–H bonds, and 2 Ge–Ge between their own atoms. The film has just enough oxygen to close every shell. The learned potentials NEP89 and PET-MAD melted the film and cooled it over about 160 ps, with restraints that kept the faces' chosen bonds, the layers and a small dipole, and kept it from crystallising. It was chosen from several such quenches for a clean gap and a weak field in the channel, in r²SCAN. r²SCAN made and undid 12 defects in it, to let it settle, and relaxed its atoms and its period. A real interface has many local structures, and this is only one model.", "method": "Plane-wave PAW DFT in our DFT code, with waves that fade out about a cutoff of 510 eV and end at 561, the one k-point (¼, ¼, ¼) and 0.01 eV of Gaussian smearing. The meta-GGA r²SCAN and the screened hybrid HSE06 each relaxed all the atoms, at a fixed lattice. The learned potential PET-MAD, which knows no charge, relaxed 11 starts of the bare defect and 28 with the passivant, and proposed their forms. Rough neutral single points, and then the relaxed states' orbitals, suggested which charges could be stable with the Fermi level between about -1.6 and 2.5 eV on HSE06's scale below. No charge past ±4 was tried, nor past ±2 in a cell that differs from the clean one only by an O atom or an added H. r²SCAN relaxed the likeliest forms, and any that were built by rule, with the charge +1, 0 or −1 when bare and 0, −1, −2, −3 or −4 with the passivant. HSE06 relaxed the lowest of them, and further starts. Each charge's lowest state was then solved again with a free spin and a search for lower electronic states. A charge counts only if it stays at the defect, and its periodic images are removed by this study's own solution of Komsa and Pasquarello's model for layered dielectrics. The single points are only of the charges that HSE06 holds. So small a cell can't show a shallow level. A layer's band edges are calculated apart, in the same functional on a k-mesh, and lined up by the potential at its inner atoms. They are the bulk material's, and lack a thin layer's confinement, though a monolayer's are those of the lone sheet. A crystal's have r²SCAN's shift from spin–orbit coupling, which nothing else has, and a glass's lie in the tails of its bands. No energy has vibrations or temperature.", "known_errors": "Against 10 measured activation energies of H₂'s reaction with dangling bonds and of the H's loss, with zero-point terms, HSE06 was 0.35 eV off on average (16% of their size). That missed our marks, but beat predicting no change between like cases. The others' mean misses were: HISS 0.36 eV (17%), r²SCAN 0.39 eV (18%). At the Si and Ge of a channel, its barriers counted from H₂ in the gas were on average 0.33 eV too low (21%), and its energies to free an H atom 0.48 eV too high (18%). Some of the measured barriers count from H₂ dissolved in the oxide, which could move that first error by 0.1 eV (6%) either way. Those are all in Si, SiGe, SiC or SiO₂, and no other material's, passivant's or step's energy was checked. r²SCAN's anharmonic X–H stretches were on average 2.6% from 12 measured ones, some of them on free surfaces. That failed our check, as it did no better between like cases than predicting no change. Against 10 measured levels of dangling bonds at Si and SiC under SiO₂, HSE06 was 0.58 eV off on average (28% of the gap). That failed our check, as it did no better between like cases than predicting no change. On Si its +1/0 levels were on average 0.31 eV too low (28%), and its 0/−1 levels 0.13 eV too high (12%). On SiC those of a C adatom over a second-layer C, which may not be the measured centre, were 2.01 eV too high (62%). Against 46 measured levels of main-group defects in bulk crystals, placed in the middle of such stacks' channels, HSE06 gave a value for 43, and was 0.13 eV off on average (7% of the gap). That missed our marks, but beat predicting no change between like cases. Against 24 measured levels of transition metals placed likewise, HSE06 was 0.18 eV off on average (13% of the gap). That passed our check. Against 9 measured levels in insulators, which are less surely assigned, HSE06 gave a value for 7, and was 0.54 eV off on average (8% of the insulator's calculated gap), mostly too low. That missed our marks, but beat predicting no change between like cases. Against 36 measured valence offsets at insulators, HSE06 was 0.73 eV off on average (36% of their size), mostly too low. That missed our marks, but beat predicting no change between like cases. HSE06's isotropic hyperfine couplings were a median of 22% from 9 measured ones. That missed our marks, but beat predicting no change between like cases. This stack's HSE06 barrier for holes from Ge into amorphous HfO₂, as a mean over its interfaces, is 0.86 eV (32%) under the median of 6 laboratories' measurements, which span 0.6 eV. This stack's HSE06 barrier for electrons from Ge into amorphous HfO₂, as a mean over its interfaces, is 1.05 eV (53%) over the median of 3 laboratories' measurements. A 4×4 k-mesh moved r²SCAN's formation energies of seven defects by up to 0.03 eV (about 1%) in a stack on Si that is 12 Å wide, and a Si vacancy's by 0.18 eV (about 5%) in one of 11 Å. The search for forms had one round unless the method says two, and it can miss a lower one, above all in a glass. After one round, a harder search put some charge over 0.1 eV lower in r²SCAN in 18 of 70 random defects, by 0.55 eV on average (19% of those formation energies) and up to 1.3. After two, a third round did so in 8 of 50 others, by 0.47 eV on average (23% of those formation energies) and up to 1.0. A state with fewer than two unpaired electrons had our DFT code's light search for lower electronic states, and its standard one lowered none of 180 such states. In 139 defects, VASP's r²SCAN levels on the same structures differed by 0.02 eV on average (0.8% of the first layer's HSE06 gap). In 73 cases drawn at random, a wider search from another seed found a passivated form over 0.1 eV lower in r²SCAN for 21, by up to 3.44 eV (74% of its binding energy). In 69 cases, VASP's r²SCAN binding energy on the same structures differed by 0.03 eV on average (0.5%).", "notes": ["Bare: At a level outside the gap of Ge, one of the two charges would in time give its carrier to those bands. It stays at the defect here, since this thin cell's gap is wider or its own atoms hold it.", "With the passivant: In HSE06's charge −2 the defect's rebonding has left Ge6 short of a bond, about 4 Å away and 0.7 Å into the Ge from interface 2, the lower (001) face of Ge under HfO₂. A carrier on such an atom counts as staying at the defect, but the place given and the model of the images don't follow it there. "], "conventions": "Edges, levels and orbitals count from each functional's own valence edge of Ge, where that layer comes nearest to the bare defect. A built-in field makes that edge vary with depth, which moves any energy that changes the charge. A binding energy is what it takes to remove the passivant, and a reaction energy is negative where passivation gives energy off. A solid element has its r²SCAN structure, a dense k-mesh, and no spin unless it's Cr, Mn, Fe, Co or Ni. An energy at an edge or at mid-gap has the Fermi level there in Ge, and each defect in its lowest held charge. Atoms keep their numbers in the clean stack, added ones follow those, and z runs across the layers. Each near atom is at its periodic image nearest the defect, so a bond may cross the cell's edge. An IAO charge is an atom's charge in our DFT code's intrinsic atomic orbitals.", "band_edges_eV": {"HSE06": {"Ge": {"valence": 0.0, "conduction": 0.67}, "amorphous HfO₂": {"valence": -1.79, "conduction": 3.76}}, "HISS": {"Ge": {"valence": 0.0, "conduction": 0.93}, "amorphous HfO₂": {"valence": -2.1, "conduction": 4.26}}, "TASK": {"Ge": {"valence": 0.0, "conduction": 0.73}, "amorphous HfO₂": {"valence": -1.36, "conduction": 3.96}}, "r²SCAN": {"Ge": {"valence": 0.0, "conduction": 0.26}, "amorphous HfO₂": {"valence": -1.26, "conduction": 3.19}}, "G₀W₀ from HSE06, in the bulk crystal, on HSE06's scale, with no like correction to the defect's levels": {"known_error": "G₀W₀'s edges aren't shown to be better than the hybrids'.", "Ge": {"valence": -0.51, "conduction": 0.27}}}, "reaction_energy_at_mid-gap_eV": {"exchanging atoms with α-rhombohedral B and Ge": {"HSE06": 0.15, "HISS": 0.06, "r²SCAN": 0.22}}, "effect on the gap of Ge": {"bare, it has a deep level in the gap; with the passivant, it has a deep level in the gap": ["HSE06", "HISS", "TASK"], "bare, it has the charge −1 across the gap, as a fixed charge or an ionised acceptor; with the passivant, it has a deep level in the gap": ["r²SCAN"]}, "lowest_held_charges_as_the_Fermi_level_rises_through_that_gap": {"bare": {"HSE06": ["0", "−1"], "HISS": ["0", "−1"], "TASK": ["0", "−1"], "r²SCAN": ["−1"]}, "passivated": {"HSE06": ["0", "−2"], "HISS": ["0", "−2"], "TASK": ["0", "−2"], "r²SCAN": ["0", "−2"]}}, "charge_transition_levels_eV": {"bare": {"+1/0": {"HSE06": -0.26, "HISS": -0.14, "TASK": -0.39, "r²SCAN": -0.43}, "0/−1": {"HSE06": 0.03, "HISS": 0.28, "TASK": 0.05, "r²SCAN": -0.15}}, "passivated": {"0/−1, which are never the lowest together in HSE06": {"HSE06": 0.63, "HISS": 0.87, "TASK": 0.44, "r²SCAN": 0.34}, "0/−2": {"HSE06": 0.41, "HISS": 0.66, "TASK": 0.3, "r²SCAN": 0.19}, "−1/−2, which are never the lowest together in HSE06": {"HSE06": 0.19, "HISS": 0.45, "TASK": 0.17, "r²SCAN": 0.05}}}, "agreement_of_the_functionals": {"all_give_the_reaction_with_the_elements_one_sign": true}, "bare_at_mid-gap_in_HSE06": [{"charge": "−1", "net_spin_moment_mu_B": 0, "atoms": [{"atom": "Ge3", "bonds_angstrom": {"O100": 2.015, "Ge11": 2.602, "Ge16": 2.624}, "bond_angles_degrees": [90.9, 95.2, 104.4], "iao_charge": 0.39, "iao_charge_in_the_clean_stack": 0.54}], "largest_move_of_a_host_atom_angstrom": {"within 5 Å": 0.53, "beyond": 0.07}, "included_correction_for_periodic_images_eV": 0.02}], "passivated_in_HSE06": [{"charge": "0", "net_spin_moment_mu_B": 0, "atoms": [{"atom": "B216", "bonds_angstrom": {"O100": 1.35, "Ge11": 2.149, "Ge16": 2.177}, "bond_angles_degrees": [116.6, 117.4, 123.5], "iao_charge": 0.13}, {"atom": "O93", "bonds_angstrom": {"Ge82": 1.712, "Hf214": 2.063}, "bond_angles_degrees": [144.2], "iao_charge": -0.8, "iao_charge_in_the_clean_stack": -0.8}, {"atom": "Hf137", "bonds_angstrom": {"O167": 2.009, "O172": 2.011, "O211": 2.048, "O115": 2.05, "O186": 2.084, "O89": 2.592}, "iao_charge": 1.54, "iao_charge_in_the_clean_stack": 1.56}, {"atom": "O111", "bonds_angstrom": {"Hf129": 1.991, "Hf142": 2.043}, "bond_angles_degrees": [159.6], "iao_charge": -0.78, "iao_charge_in_the_clean_stack": -0.79}, {"atom": "Hf160", "bonds_angstrom": {"O176": 1.988, "O183": 2.015, "O208": 2.034, "O156": 2.067, "O207": 2.26, "O184": 2.304}, "iao_charge": 1.55, "iao_charge_in_the_clean_stack": 1.55}, {"atom": "Hf119", "bonds_angstrom": {"O159": 2.007, "O195": 2.041, "O204": 2.067, "O148": 2.114, "O151": 2.244, "O190": 2.258}, "iao_charge": 1.56, "iao_charge_in_the_clean_stack": 1.56}, {"atom": "O125", "bonds_angstrom": {"Hf122": 2.06, "Hf153": 2.146, "Hf166": 2.287}, "bond_angles_degrees": [102.1, 104.1, 153.8], "iao_charge": -0.78, "iao_charge_in_the_clean_stack": -0.79}, {"atom": "O192", "bonds_angstrom": {"Hf153": 1.919, "Hf123": 2.007}, "bond_angles_degrees": [129.7], "iao_charge": -0.75, "iao_charge_in_the_clean_stack": -0.8}], "new_bonds_angstrom": {"Ge11–B216": 2.15, "Ge16–B216": 2.18, "O100–B216": 1.35, "O103–Hf199": 2.42, "Hf119–O148": 2.11, "Hf131–O198": 2.27, "Hf162–O178": 2.72, "Hf166–O173": 2.48}, "broken_bonds_angstrom": {"O93–Hf137": 3.31, "O111–Hf160": 3.09, "Hf119–O125": 2.94, "Hf119–O192": 3.19, "Hf153–O198": 2.98, "O176–Hf199": 3.1}, "largest_move_of_a_host_atom_angstrom": {"within 5 Å": 0.47, "beyond": 0.68}, "included_correction_for_periodic_images_eV": -0.02, "near_atoms_angstrom": {"B216": [0.0, 0.0, 0.0], "O100": [-0.67, 0.86, -0.8], "Ge11": [1.72, 0.76, 1.04], "Ge16": [-0.86, -1.85, 0.76], "Ge6": [-1.97, 2.18, -0.02], "Ge24": [-2.27, -0.61, 2.43], "Ge17": [0.61, 2.21, 2.69], "Hf185": [-0.85, 1.91, -2.98], "O209": [0.21, -2.83, -2.46], "Ge15": [-3.74, 0.73, 0.95], "Ge2": [3.14, 2.35, -0.19], "O108": [-1.92, 3.09, -1.53], "Ge14": [-0.69, 3.72, 1.31], "O168": [2.78, -1.06, -2.73], "Ge19": [0.49, -3.35, 2.3], "Ge20": [3.28, -0.6, 2.4], "Ge32": [-0.93, 0.81, 3.95], "Hf142": [-4.7, -2.25, -3.32], "O176": [-3.43, -3.87, -3.97], "Hf123": [-3.98, 2.61, -4.61], "O204": [0.04, 2.42, -6.35], "O184": [-3.98, -1.77, -5.24], "O159": [-1.26, -0.2, -6.74], "O192": [-2.63, 3.19, -5.99], "O111": [5.36, -3.8, -3.61], "Hf153": [-1.26, 4.53, -5.87], "Hf119": [-0.83, 1.38, -7.9], "Hf160": [-3.91, -3.98, -5.9], "Hf129": [4.39, -5.27, -4.54], "O208": [-2.81, -2.98, -7.29], "Hf166": [1.55, 3.73, -7.71], "O190": [1.29, 1.75, -8.57], "O156": [-2.57, -5.39, -6.6], "O125": [-0.65, 4.31, -7.92], "O195": [-2.77, 1.7, -8.44], "O207": [-5.31, -2.72, -7.16], "O148": [-0.7, 0.08, -9.57], "O183": [-5.36, -5.38, -5.91], "O167": [3.51, 3.91, -8.64], "O151": [-0.74, 2.35, -9.92], "O115": [1.16, 4.12, -9.9], "Hf122": [-0.95, 4.41, -9.96], "O172": [2.82, 2.14, -10.99], "Hf137": [3.09, 4.09, -10.6], "O211": [3.01, -5.22, -10.67], "O186": [5.01, 3.5, -11.13], "Hf214": [4.72, -4.04, -11.25], "O89": [2.29, 4.25, -13.06], "O93": [4.49, -5.3, -12.87], "Ge82": [3.26, 4.98, 13.8]}}, {"charge": "−1", "net_spin_moment_mu_B": 1, "atoms": [{"atom": "B216", "bonds_angstrom": {"O100": 1.285, "Ge11": 2.167, "Ge16": 2.223}, "bond_angles_degrees": [112.7, 119.9, 125.9], "iao_charge": 0.15}, {"atom": "Ge6", "bonds_angstrom": {"O108": 1.789, "Ge14": 2.421, "Ge15": 2.49}, "bond_angles_degrees": [93.1, 116.6, 130.7], "iao_charge": 0.43, "iao_charge_in_the_clean_stack": 0.83}, {"atom": "O100", "bonds_angstrom": {"B216": 1.285, "Hf185": 2.154}, "bond_angles_degrees": [170.1], "iao_charge": -0.55, "iao_charge_in_the_clean_stack": -0.78}, {"atom": "O93", "bonds_angstrom": {"Ge82": 1.713, "Hf214": 2.063}, "bond_angles_degrees": [144.0], "iao_charge": -0.8, "iao_charge_in_the_clean_stack": -0.8}, {"atom": "Hf137", "bonds_angstrom": {"O167": 2.001, "O172": 2.012, "O211": 2.047, "O115": 2.048, "O186": 2.079, "O89": 2.624}, "iao_charge": 1.53, "iao_charge_in_the_clean_stack": 1.56}, {"atom": "O111", "bonds_angstrom": {"Hf129": 1.992, "Hf142": 2.048}, "bond_angles_degrees": [160.7], "iao_charge": -0.78, "iao_charge_in_the_clean_stack": -0.79}, {"atom": "Hf160", "bonds_angstrom": {"O176": 1.983, "O183": 2.014, "O208": 2.037, "O156": 2.069, "O207": 2.267, "O184": 2.299}, "iao_charge": 1.55, "iao_charge_in_the_clean_stack": 1.55}, {"atom": "Hf119", "bonds_angstrom": {"O159": 2.002, "O195": 2.048, "O204": 2.065, "O148": 2.114, "O151": 2.246, "O190": 2.267}, "iao_charge": 1.56, "iao_charge_in_the_clean_stack": 1.56}], "new_bonds_angstrom": {"Ge11–B216": 2.17, "Ge16–B216": 2.22, "O100–B216": 1.28, "O103–Hf199": 2.39, "Hf119–O148": 2.11, "Hf131–O198": 2.27, "Hf162–O178": 2.58, "Hf166–O173": 2.43}, "broken_bonds_angstrom": {"Ge6–O100": 3.37, "O93–Hf137": 3.33, "O111–Hf160": 3.08, "Hf119–O125": 2.95, "Hf119–O192": 3.18, "Hf153–O198": 3.01, "O176–Hf199": 3.11}, "largest_move_of_a_host_atom_angstrom": {"within 5 Å": 0.78, "beyond": 0.69}, "hirshfeld_spins": {"Ge6": 0.46, "Ge15": 0.08}, "hyperfine_couplings_MHz": [{"atom": "Ge6", "isotope": "Ge-73", "isotropic": -145.2, "principal_values": [-192.2, -122.1, -121.3]}, {"atom": "O108", "isotope": "O-17", "isotropic": -17.3, "principal_values": [-40.3, -6.2, -5.4]}, {"atom": "Ge15", "isotope": "Ge-73", "isotropic": -23.5, "principal_values": [-30.2, -20.7, -19.6]}, {"atom": "Ge14", "isotope": "Ge-73", "isotropic": -9.8, "principal_values": [-16.6, -6.8, -5.9]}], "localised_orbitals": [{"eV": 0.93, "spin": "down", "filling": 0.0, "share_on_the_near_atoms": 0.64, "largest_shares": {"Ge6": 0.32, "Ge15": 0.07, "Ge14": 0.07, "O108": 0.05}}], "included_correction_for_periodic_images_eV": 0.02}, {"charge": "−2", "net_spin_moment_mu_B": 0, "atoms": [{"atom": "B216", "bonds_angstrom": {"O100": 1.285, "Ge11": 2.164, "Ge16": 2.239}, "bond_angles_degrees": [112.8, 119.4, 126.4], "iao_charge": 0.15}, {"atom": "Ge6", "bonds_angstrom": {"O108": 1.857, "Ge14": 2.478, "Ge15": 2.544}, "bond_angles_degrees": [84.4, 100.1, 119.8], "iao_charge": 0.22, "iao_charge_in_the_clean_stack": 0.83}, {"atom": "O100", "bonds_angstrom": {"B216": 1.285, "Hf185": 2.152}, "bond_angles_degrees": [171.6], "iao_charge": -0.55, "iao_charge_in_the_clean_stack": -0.78}, {"atom": "O93", "bonds_angstrom": {"Ge82": 1.715, "Hf214": 2.061}, "bond_angles_degrees": [140.9], "iao_charge": -0.8, "iao_charge_in_the_clean_stack": -0.8}, {"atom": "Hf137", "bonds_angstrom": {"O172": 2.002, "O167": 2.006, "O186": 2.028, "O211": 2.037, "O115": 2.122, "O89": 2.585}, "iao_charge": 1.53, "iao_charge_in_the_clean_stack": 1.56}, {"atom": "Hf119", "bonds_angstrom": {"O159": 1.988, "O192": 2.004, "O195": 2.016, "O151": 2.036, "O204": 2.066}, "iao_charge": 1.53, "iao_charge_in_the_clean_stack": 1.56}, {"atom": "O125", "bonds_angstrom": {"Hf153": 2.107, "Hf122": 2.131, "Hf202": 2.318, "Hf166": 2.473}, "bond_angles_degrees": [87.9, 91.1, 92.9, 102.2, 136.9, 159.4], "iao_charge": -0.79, "iao_charge_in_the_clean_stack": -0.79}, {"atom": "O190", "bonds_angstrom": {"Hf177": 2.088, "Hf166": 2.1, "Hf134": 2.1}, "bond_angles_degrees": [109.4, 109.9, 135.0], "iao_charge": -0.78, "iao_charge_in_the_clean_stack": -0.81}], "new_bonds_angstrom": {"Ge11–B216": 2.16, "Ge16–B216": 2.24, "O100–B216": 1.29, "O103–Hf199": 2.46, "O125–Hf202": 2.32, "Hf131–O198": 2.23}, "broken_bonds_angstrom": {"Ge6–O100": 3.75, "O93–Hf137": 3.29, "Hf119–O125": 3.02, "Hf119–O190": 3.46, "Hf128–O196": 3.07, "O150–Hf202": 3.04, "O151–Hf177": 3.03, "Hf153–O198": 3.07, "O176–Hf199": 3.05}, "largest_move_of_a_host_atom_angstrom": {"within 5 Å": 1.2, "beyond": 0.65}, "included_correction_for_periodic_images_eV": 0.08}], "higher_forms_with_the_passivant": {"charge 0": {"r²SCAN": [{"eV_higher": 0.04, "net_spin_moment_mu_B": 0, "new_bonds_angstrom": {"Ge11–B216": 2.15, "Ge16–B216": 2.18, "O100–B216": 1.35, "O103–Hf199": 2.44, "Hf131–O198": 2.29, "Hf162–O178": 2.81, "Hf166–O173": 2.7}, "broken_bonds_angstrom": {"O111–Hf160": 3.12, "Hf119–O125": 2.99, "Hf119–O192": 3.2, "Hf153–O198": 2.97, "O176–Hf199": 3.05}}, {"eV_higher": 0.13, "net_spin_moment_mu_B": 0, "new_bonds_angstrom": {"Ge11–B216": 2.15, "Ge16–B216": 2.19, "O100–B216": 1.35, "O103–Hf199": 2.49, "O125–Hf202": 2.35, "Hf131–O198": 2.25}, "broken_bonds_angstrom": {"O93–Hf137": 3.25, "Hf119–O125": 3.0, "Hf119–O148": 3.26, "Hf119–O190": 3.36, "Hf128–O196": 3.0, "O150–Hf202": 2.95, "O151–Hf177": 2.95, "Hf153–O198": 3.01, "O176–Hf199": 2.97}}]}, "charge −1": {"r²SCAN": [{"eV_higher": 2.08, "net_spin_moment_mu_B": 1, "new_bonds_angstrom": {"Ge11–B216": 2.04, "Ge16–B216": 2.04, "O125–Hf202": 2.3, "Hf131–O198": 2.22}, "broken_bonds_angstrom": {"O93–Hf137": 3.23, "O108–Hf185": 2.96, "Hf119–O125": 3.03, "Hf119–O148": 3.26, "Hf119–O190": 3.37, "Hf128–O196": 3.05, "O150–Hf202": 3.04, "O151–Hf177": 2.99, "Hf153–O198": 3.08}}]}, "charge −2": {"r²SCAN": [{"eV_higher": 2.75, "net_spin_moment_mu_B": 2, "new_bonds_angstrom": {"Ge11–B216": 2.0, "Ge16–B216": 2.0, "O125–Hf202": 2.29, "Hf131–O198": 2.22}, "broken_bonds_angstrom": {"O93–Hf137": 3.21, "O108–Hf185": 3.19, "Hf119–O125": 3.03, "Hf119–O148": 3.27, "Hf119–O190": 3.38, "Hf128–O196": 3.06, "O150–Hf202": 3.03, "O151–Hf177": 3.0, "Hf153–O198": 3.08}}, {"eV_higher": 2.99, "net_spin_moment_mu_B": 0, "new_bonds_angstrom": {"Ge11–B216": 2.06, "Ge16–B216": 2.06, "Hf123–O178": 2.56, "O125–Hf202": 2.28, "Hf131–O198": 2.22}, "broken_bonds_angstrom": {"O93–Hf137": 3.2, "O108–Hf185": 3.09, "Hf119–O125": 3.03, "Hf119–O148": 3.25, "Hf119–O190": 3.36, "Hf128–O196": 3.07, "O150–Hf202": 3.05, "O151–Hf177": 2.99, "Hf153–O198": 3.09}}]}}, "charges_tried_and_not_held_with_the_passivant": {"r²SCAN": {"−3": "an electron lay in the stack's own empty states, wholly or in part", "−4": "an electron lay in the stack's own empty states, wholly or in part"}}, "run_times": ["r²SCAN relaxation in our DFT code, 7 runs (214 to 215 atoms): 202 to 739 s each on 16 vCPUs (AMD EPYC).", "search of the defect's forms with the learned potential PET-MAD, 3 runs (214 atoms): 158 to 247 s each on 16 vCPUs (AMD EPYC, Intel Xeon).", "r²SCAN single point with a search for lower states in our DFT code, 4 runs (214 to 215 atoms): 225 to 1,122 s each on 32 vCPUs (AMD EPYC).", "r²SCAN rough single points on the proposed forms in our DFT code, 4 runs (214 atoms): 47 to 470 s each on 16 vCPUs (AMD EPYC, Intel Xeon).", "HSE06 relaxation in our DFT code (215 atoms): 27 s on one H200.", "HSE06 single point with a search for lower states in our DFT code, 3 runs (214 to 215 atoms): 62 to 68 s each on one H200.", "HSE06 relaxation in our DFT code, 3 runs (214 atoms): 433 to 1,280 s each on 32 vCPUs (AMD EPYC).", "HSE06 single point with a search for lower states in our DFT code, 4 runs (214 atoms): 68 to 83 s each on one H100.", "HISS single point with a search for lower states in our DFT code, 4 runs (214 to 215 atoms): 84 to 97 s each on one H200.", "TASK single point with a search for lower states in our DFT code, 4 runs (214 to 215 atoms): 187 to 595 s each on 32 vCPUs (AMD EPYC).", "r²SCAN relaxation in our DFT code, 17 runs (214 to 215 atoms): 18 to 34 s each on one H100.", "r²SCAN single point with a search for lower states in our DFT code, 5 runs (214 atoms): 19 to 35 s each on one H100.", "HSE06 relaxation in our DFT code, 3 runs (214 atoms): 26 to 58 s each on one H100.", "HISS single point with a search for lower states in our DFT code, 3 runs (214 atoms): 86 to 113 s each on one H100.", "TASK single point with a search for lower states in our DFT code, 3 runs (214 atoms): 19 to 24 s each on one H100."]}